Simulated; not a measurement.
{"formula": "Fe2ZnGa", "space_group": "P4/mmm", "property": "plasma frequency and Fermi velocity", "method": {"name": "r²SCAN", "program": "The DFT code and BoltzTraP2 26.3.1", "known_error": "In our tests on 28 metals, its plasma frequencies missed the measured ones by 13% in the median and were mostly too high, most of all in the magnets Fe and FeSn, at 1.7 and 2.6 times the measured."}, "notes": ["BoltzTraP2 interpolated the bands from 476 irreducible k-points. The sums over the Fermi surface are at 300 K, without spin–orbit coupling. The plasma frequency is Drude's, unscreened. All electrons are taken to have one mean free path λ, which isn't calculated. Correlations that make electrons heavier are left out.", "These are the figures of the magnetic order that is given, and can change much with that order.", "The remaining notes are on the crystal's structure and ground state.", "r²SCAN puts the magnetic metals Cr, Fe and Co too low in energy beside many of their compounds, so one that has been made can seem unstable, most of all where that element is among its competing phases.", "r²SCAN can give a metal moments that are too large, or that the real one lacks, and can choose the wrong order."], "structure": {"cell": {"a": 3.666, "c": 3.802}, "sites": [["Fe", "2e", 0, 0.5, 0.5], ["Zn", "1a", 0, 0, 0], ["Ga", "1c", 0.5, 0.5, 0]], "relaxed_in": "r²SCAN", "starting_structure": "a guess, made by putting other elements into a known structure and scaling its cell"}, "values": {"plasma_frequency_eV": 4.16, "rms_fermi_velocity_1e5_m_per_s": 4.07, "resistivity_times_mean_free_path_1e-16_ohm_m2": 12.3, "lowest_plasma_frequency_eV": 4.02, "highest_plasma_frequency_eV": 4.44, "resistivity_times_mean_free_path_along_best_axis_1e-16_ohm_m2": 11.0, "resistivity_times_mean_free_path_along_worst_axis_1e-16_ohm_m2": 13.1}, "ground_state": {"method": "r²SCAN", "program": "dft", "energy_above_hull_meV_per_atom": 22, "magnetic_order": "antiferromagnetic"}, "notes_on_the_results": {"notes": ["The plasma frequency is 4.02 eV in the ab plane and 4.44 along c, with a root mean square of 4.16. On their own k-mesh, these sums have 0.51 states per eV and atom at the Fermi level.", "The resistivity times λ is 13.1 × 10⁻¹⁶ Ω m² in the ab plane and 11.0 along c, with a harmonic mean of 12.3."]}, "run_times": {"this_property": ["r²SCAN single point with band energies, 5 runs (8 atoms, 968 k-points, spin-polarised): from 10 s (bands at 84 k-points) to 23 s (bands at 320 k-points) on 16 vCPUs (AMD EPYC), summing to 78 s.", "BoltzTraP2, band interpolation and Boltzmann transport, 3 runs (8 atoms, 10 bands): from 6 s (195 irreducible k-points) to 7 s (476 irreducible k-points) on 4 vCPUs, summing to 20 s.", "Together these used 22 vCPU-minutes."]}}